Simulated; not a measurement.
{"formula": "Fe5B2", "space_group": "Cmmm", "property": "surface energy and work function", "of": {"face": "(0 0 1)", "termination": "half a plane of Fe, with Fe2B2 at 1.43 Å beneath it as cut"}, "method": {"name": "r²SCAN on a slab", "program": "dft", "known_error": "In our r²SCAN tests on four faces of Fe and Ni, work functions were 0.25 to 1.0 eV too low, and Fe's mean surface energy matched measurement; other magnets' are untested."}, "notes": ["The slab was started in the crystal's magnetic order, and no other was tried at the face.", "The surface stress is rough: in our test on one face of a metal, it went from 0.8 to 1.9 N/m with the mesh and the thickness.", "The moments are sizes, for each element's outermost atoms, however deep those lie. Each is within a sphere whose radius is about 0.4 of its atom's shortest bond, so a change in that bond at the face changes the value by that alone.", "The cut leaves half of one plane on each side, and a face that ends in a whole plane can have very different values.", "The cut breaks 63.1 Fe–Fe (2.48 to 2.86 Å) and 25.2 Fe–B (2.14 to 2.19 Å) bonds per nm², for the two new faces together.", "The slab is bare and stoichiometric. A learned potential (PET-OMat) chose its cut and starting positions, from which r²SCAN relaxed it. A reconstruction may have been missed, and no other thickness was tried.", "The remaining notes are on the crystal's structure and ground state.", "r²SCAN puts the magnetic metals Cr, Fe and Co too low in energy beside many of their compounds, so one that has been made can seem unstable, most of all where that element is among its competing phases.", "r²SCAN can give a metal moments that are too large, or that the real one lacks, and can choose the wrong order."], "structure": {"cell": {"a": 2.9, "b": 16.402, "c": 2.862}, "sites": [["Fe", "2a", 0, 0, 0], ["Fe", "4i", 0, 0.1797, 0], ["Fe", "4j", 0, 0.4138, 0.5], ["B", "4j", 0, 0.2805, 0.5]], "relaxed_in": "r²SCAN", "starting_structure": "a calculated one from the Alexandria database", "slab": {"atoms": 56, "thickness_A": 11.4, "surface_cell": {"a": 2.9, "b": 16.4, "gamma": 90.0}}}, "values": {"surface_energy_J_per_m2": 2.93, "work_function_eV": 3.83, "tensile_surface_stress_averaged_over_directions_N_per_m": 0.8, "outer_atoms_move_out_from_slab_middle_A": {"Fe": {"least": -0.16, "greatest": -0.05}}, "moment_within_spheres_of_topmost_atoms_μB": {"Fe": {"least": 2.65, "greatest": 3.18}}, "their_moment_within_spheres_in_the_crystal_μB": {"Fe": {"least": 2.1, "greatest": 2.84}}}, "ground_state": {"method": "r²SCAN", "program": "dft", "energy_above_hull_meV_per_atom": 21, "magnetic_order": "ferromagnetic"}, "notes_on_the_results": {"notes": ["Another cut of this face gives 2.99 J/m², as the mean of its two sides."]}, "run_times": {"this_property": ["The learned potential PET-OMat, first guess at the structure, which DFT may not use (7 atoms): 8 s on 4 vCPUs (Intel Xeon).", "The learned potential PET-OMat, screening and relaxations of candidate slabs, 3 runs (at most 96 atoms): from 28 s (1 face) to 2.9 min (14 faces) on 16 vCPUs (AMD EPYC), summing to 4.1 min.", "r²SCAN relaxation in a fixed cell (42 atoms, 45 k-points, spin-polarised, cell with vacuum, 5 steps): 78 s on 16 vCPUs (AMD EPYC).", "r²SCAN relaxation in a fixed cell (14 atoms, 169 k-points, spin-polarised, cell with vacuum, 5 steps): 56 s on 4 vCPUs (Intel Xeon 6975P-C).", "r²SCAN single point (42 atoms, 98 k-points, spin-polarised, cell with vacuum): 3.2 min on 16 vCPUs (AMD EPYC).", "r²SCAN single point, 3 runs (spin-polarised): from 53 s (7 atoms, 2,888 k-points) to 2.6 min (7 atoms, 3,234 k-points) on 4 vCPUs, summing to 5.2 min.", "r²SCAN relaxation in a fixed cell, 2 runs (spin-polarised, cell with vacuum): 68 s (28 atoms, 65 k-points, 5 steps) and 3.5 min (56 atoms, 39 k-points, 6 steps) on 16 vCPUs.", "r²SCAN single point, 4 runs (spin-polarised): from 31 s (7 atoms, 3,059 k-points) to 3.1 min (56 atoms, 76 k-points, cell with vacuum) on 16 vCPUs (Intel Xeon), summing to 7.5 min.", "Together these used 5.9 vCPU-hours.", "These runs were for 4 cuts of its faces together."]}}